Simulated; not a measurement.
{"formula": "SrBi2Nb2O9", "space_group": "Cmc2_1", "property": "point defect", "of": {"defect": "Sn on Bi's site"}, "method": {"name": "r²SCAN supercell at one k-point, searched from several starting structures in PBEsol, relaxed in VASP, given its energies by single points in our DFT code, corrected for its size, and set against HSE06's band edges", "program": "VASP 6.6.1 for the supercells' structures, with our DFT code for their energies, our DFT code for the band edges and the permittivity, and pydefect 0.10.1 for the correction", "known_error": "Twenty donors' levels were 0.15 eV from measured ones on average, but the seven deeper than 0.1 eV were 0.4 off and the worst 1.4; formation energies were 0.5 eV off for Schottky and Frenkel pairs, nearly all in halides, and a like calculation of neutral oxygen vacancies was 0.8 eV off. All those tests but the oxygen vacancies' had VASP's energies for the supercells, and not our DFT code's. The cells weren't relaxed again in our DFT code, which would usually change the energies only slightly. A capture's relaxation and emission peak are more sensitive to that."}, "notes": ["Charges from +1 to −1 were calculated, in a supercell of 112 atoms whose images lie 11.2 Å apart. There, at one mean-value k-point, away from Γ, VASP relaxed eight defect structures with PBEsol, and then, with r²SCAN, the best at each charge that the defect held. A relaxation stops, often at its first step in the second functional, once it is predicted to gain under 4 meV more in the first or 8 meV in the second, and that gain is counted. One that runs out of steps may have up to 50 meV left. The size correction (after Kumagai and Oba) uses a static permittivity of 49 to 185 by axis.", "Only the nearest neighbours are listed, so longer bonds may be left out. In such a compound of Bi and Nb, HSE06's gap may be too wide as well as too narrow, and the levels' depths err with it. The edges' error also passes into the formation energies of charged states, and of those with a shallow or localised carrier."], "values": {"host_band_gap_eV": 3.64, "stable_charges": [1, -1], "transition_levels": [{"charges": "+1/-1", "above_valence_band_eV": 2.44, "below_conduction_band_eV": 1.2}], "formation_energy_with_fermi_level_at_valence_band_top_eV": {"+1": -0.95, "0": 1.71, "-1": 3.94}, "formation_energy_with_fermi_level_in_mid_gap_eV": 0.87, "growth_for_these_energies": {"favours_the_defect": "most", "chemical_potentials_from_elements_at_0_K_eV": {"Sn": -1.1, "Bi": 0.0}, "in_equilibrium_with": ["elemental Bi", "solid SnO₂ from the Materials Project", "solid SrNb₂O₆ from the Materials Project"]}, "capture_of_a_carrier": {"charge_before": -1, "captures": "hole", "zero_phonon_line_eV": 2.23, "relaxation_energy_eV": 1.12, "mean_phonon_energy_meV": 43, "huang_rhys_factor": 26.4, "classical_barrier_to_nonradiative_capture_eV": 0.27, "emission_peak_if_radiative_eV": 1.1, "emission_width_at_300_K_eV": 0.63}}, "structure": {"cell": {"a": 24.981, "b": 5.573, "c": 5.591}, "sites": [["Sr", "4a", 0, 0.25, 0], ["Bi", "8b", 0.1998, 0.2188, 0.078], ["Nb", "8b", 0.0835, 0.2504, 0.4966], ["O", "4a", 0, 0.297, 0.4636], ["O", "8b", 0.0675, 0.0188, 0.7378], ["O", "8b", 0.0847, 0.4754, 0.1987], ["O", "8b", 0.1567, 0.1833, 0.4613], ["O", "8b", 0.2501, 0.479, 0.2829]], "relaxed_in": "r²SCAN", "starting_structure": "a calculated one from the Materials Project"}, "ground_state": {"method": "r²SCAN", "program": "our DFT code", "energy_above_hull_meV_per_atom": 0, "magnetic_order": "none"}, "notes_on_the_results": {"notes": ["Aligned by the mean electrostatic potential, HSE06's valence-band top lies 0.58 eV below r²SCAN's, and its conduction-band bottom 0.26 eV above r²SCAN's, whose gap is 2.80 eV with the supercell's settings. These values leave out spin–orbit coupling, which widens the ground state's gap by 0.02 eV. Unless it is said below, a deep level stays put while those edges move, so its depth changes by that edge's shift.", "The formation energies and levels are from single points in our DFT code with r²SCAN, at the same k-point, on the structures that VASP relaxed: the perfect cell's and the defect's at charges of +1, 0 and −1. The elements' energies are our DFT code's too, as the chemical potentials are. The structures, the spins, the orbitals that decide which states count and the relaxation that follows a capture are VASP's. So are r²SCAN's own gap and band edges above, and the energy by which the perfect crystal traps a carrier, which therefore compares only roughly with the energies here.", "The level (+1/−1) takes more than one electron at once (negative U), and there the charge 0 lies 0.21 eV higher.", "At a charge of −1, it has 6 O at 2.21 to 2.72 Å, where Bi had 6 O at 2.16 to 2.67 Å. At a charge of +1, it has 6 O at 2.04 to 2.32 Å, where Bi had 5 O at 2.16 to 2.57 Å, and lies 0.3 Å off the site.", "At a charge of −1 the defect can capture a hole from the valence-band top, which frees 2.23 eV. The atoms then move, by 4.7 amu^½ Å in mass-weighted distance, and give 1.12 eV to phonons, so the emission peaks at 1.10 eV. Of that relaxation, 0.29 eV is the correction for the cell's size, mostly for the ions' polarisation beyond it. The motion and its forces are only those within the cell. By the forces that set off that motion, the phonons' mean energy is 43 meV, and so the Huang–Rhys factor is 26. That makes the band 0.52 eV wide at half its height in the cold, and 0.63 eV at 300 K. The two states' parabolas cross 0.27 eV up, which is the classical barrier to capture without light. Any error in HSE06's gap passes into these energies. This capture is at the level (0/−1), 2.23 eV above the valence-band top and 1.41 eV below the conduction-band bottom. That isn't among the levels above, since the state at a charge of 0 misses being stable by 0.21 eV where it comes nearest. In that state, with one unpaired electron and 46% of the atoms' spin on one Sn, it has 5 O at 2.08 to 2.36 Å, where Bi had 5 O at 2.16 to 2.57 Å. Stiff modes rule the phonons' mean energy, so the Huang–Rhys factor is a lower bound. The hole is taken from its band's edge, though by this method it first traps itself in this crystal, by 0.55 eV, which would lower the zero-phonon line by as much. In our tests in GaN, this method's emission peaks were 0.15 to 0.9 eV too low.", "O₂ is taken as no richer than at 1000 K and 1 bar, and all else is at 0 K. With the Fermi level less than 0.95 eV above the valence-band top its energy is below zero, so it would form until it had pushed the Fermi level back.", "The remaining notes are on the crystal's structure and ground state.", "Without spin–orbit coupling, a wide gap in r²SCAN of an oxide of Bi is typically within about 10% of the measured edge of absorption."]}, "run_times": {"this_property": ["Our DFT code, r²SCAN single point (28 atoms, 36 k-points): 16 s on 4 vCPUs (Intel Xeon 6975P-C).", "Our DFT code, HSE06 single point (28 atoms, 36 k-points): 2.2 min on 16 vCPUs (AMD EPYC).", "Our DFT code, HSE06 single point with band energies (28 atoms, 36 k-points, bands at 1 k-point): 3.3 min on 16 vCPUs (AMD EPYC).", "Our DFT code, r²SCAN single point with band energies (28 atoms, 72 k-points, bands at 4 k-points): 15 s on 16 vCPUs (AMD EPYC).", "Our DFT code, r²SCAN DFPT Γ-point phonons, permittivity and Born charges with their ground state (28 atoms, 48 k-points, further k-points of its own for the field's response): 3.0 min on 16 vCPUs (AMD EPYC).", "pydefect, finite-size charge corrections, 8 runs: 3 s each on 4 vCPUs (AMD EPYC), summing to 24 s.", "Our DFT code, r²SCAN single point, 4 runs (112 atoms, 1 k-point): from 46 s to 4.9 min (spin-polarised) on 4 vCPUs (Intel Xeon), summing to 10 min.", "Its runs, timed or not, include those on the perfect crystal, and any on an element, but not those behind its hull of competing phases."]}}